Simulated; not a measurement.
{"step": "Ge• + HF → Ge–F + H", "site": "a dangling bond on Ge, backed by two Si and one Ge", "place": "0.9 Å into the Si₀.₅Ge₀.₅ from interface 1, relaxed Si₀.₅Ge₀.₅(001) under SiO₂", "stack": "SiO₂ on relaxed Si₀.₅Ge₀.₅(001)", "series": ["a molecule that passivates one dangling bond and frees an H atom (at H106, a dangling bond on Ge, backed by two Si and one Ge) in a stack of SiO₂ on relaxed Si₀.₅Ge₀.₅(001), by the molecule", "the step X• + HF → X–F + H (X is the site's own atom), at the dangling bonds in a stack of SiO₂ on relaxed Si₀.₅Ge₀.₅(001)", "X• + HF → X–F + H (X is the site's own atom), at the dangling bond that H106 leaves in a stack of SiO₂ on relaxed Si₀.₇₅Ge₀.₂₅(001), and in stacks of the same bonding, by the channel's share of Ge"], "model": "The clean cell has 212 atoms and is 11.1 × 11.1 Å in the plane. It repeats 18 Å of Si₀.₅Ge₀.₅ and 12 Å of amorphous SiO₂, with no vacuum. In the plane the Si₀.₅Ge₀.₅ has r²SCAN's lattice constant (a = 5.550 Å). The alloy is ordered, but its atoms that bond to the film's anions are all Si, and those that bear H are Ge. Its band edges are those of a 16-atom cell, which in r²SCAN lay within 0.06 eV (about 10% of the gap) of the mean of six random 64-atom ones. The film is one small, fully bonded network of about 2.2 g/cm³, which stands in for the glass. The channel's atoms with one, two and three bonds to O number 5, 2 and 1 at interface 1, and 4, 3 and 2 at interface 2. The cell is one of 48 networks that were annealed by switching bonds under a model of springs, with four H atoms on chosen sorts of site. The learned potential PET-MAD relaxed the lowest, and r²SCAN chose among eight for a low energy, a clean gap, a small field in the channel and a usual density. The cell was aged until 47 anneals and pushes with PET-MAD proposed nothing that r²SCAN put 0.01 eV lower. r²SCAN then relaxed its atoms and its period. A real interface has many local structures, and this is only one.", "method": "Plane-wave PAW DFT in our DFT code, with waves that fade out about a cutoff of 510 eV and end at 561, the one k-point (¼, ¼, ¼) and 0.01 eV of Gaussian smearing. A model of springs sketched routes for this step, with its possible partners and the sides from which they meet. A learned potential followed those, and proposed 3 routes. The meta-GGA r²SCAN took a single point at each one's top, and relaxed the ends of each, with all atoms free in a fixed lattice. It ran a climbing-image nudged elastic band of five inner images on 1 of them. The screened hybrid HSE06 then relaxed that route's ends and band again. The values in the double range-separated hybrid HISS and the long-range corrected hybrid LC-ωPBE are single points on HSE06's structures. The values in r²SCAN+rVV10 and the GGA RPBE are single points on r²SCAN's structures. The periodic images of each stage's fitted dipole are removed by this study's own model of layered dielectrics. Every functional's start, top and end were solved with a search for lower electronic states. This is one step at one site of one model, and another mechanism can be lower. The energies have no vibrations, tunnelling or temperature.", "known_errors": "Against 10 measured activation energies of H₂'s reaction with dangling bonds and of the H's loss, with zero-point terms, HSE06 was 0.35 eV off on average (16% of their size). That missed our marks, but beat predicting no change between like cases. The others' mean misses were: HISS 0.36 eV (17%), r²SCAN 0.39 eV (18%). At the Si and Ge of a channel, its barriers counted from H₂ in the gas were on average 0.33 eV too low (21%), and its energies to free an H atom 0.48 eV too high (18%). Some of the measured barriers count from H₂ dissolved in the oxide, which could move that first error by 0.1 eV (6%) either way. Those are all in Si, SiGe, SiC or SiO₂, and no other material's, passivant's or step's energy was checked. In 162 cases drawn at random, a wider search from another seed found a top over 0.1 eV lower in r²SCAN for 11, by up to 1.05 eV (65% of its barrier). In 124 cases, VASP's r²SCAN barrier on the same structures differed by 0.01 eV on average (0.9%). A site alone was relaxed once from the clean stack's structure, with no search for lower forms. ", "notes": ["In HSE06 and r²SCAN the H that is given off ends bonded to Si90, and not as a free atom.", "In r²SCAN another route's end, with the products placed otherwise, lies 0.38 eV under this one's, so the barrier from there is that much higher."], "conventions": "The reaction energy is the end's less the start's. Each is this route's own local minimum, with the reactants or the products side by side, and their lowest form can lie well under it. Atoms keep their numbers in the clean stack, but for added ones and the site's own H, which follow those, and z runs across the layers. Each near atom is given in one periodic image, so a bond may cross the cell's edge. An IAO charge is an atom's charge in our DFT code's intrinsic atomic orbitals.", "bonds_in_HSE06": {"broken": ["F213–H214"], "formed": ["Si90–H214", "Ge102–F213"]}, "barrier_eV": {"HSE06": 1.33, "HISS": 1.53, "LC-ωPBE": 1.62, "r²SCAN": 1.21, "r²SCAN+rVV10": 1.2, "RPBE": 1.15}, "reverse_barrier_eV": {"HSE06": 0.92, "HISS": 1.05, "LC-ωPBE": 1.17, "r²SCAN": 0.95, "r²SCAN+rVV10": 0.93, "RPBE": 0.83}, "reaction_energy_eV": {"HSE06": 0.41, "HISS": 0.48, "LC-ωPBE": 0.45, "r²SCAN": 0.27, "r²SCAN+rVV10": 0.27, "RPBE": 0.32}, "eV over the neutral dangling bond alone and HF in the gas": {"start": {"HSE06": -0.08, "HISS": -0.13, "LC-ωPBE": -0.08, "r²SCAN": -0.25, "r²SCAN+rVV10": -0.39, "RPBE": 0.17}, "top": {"HSE06": 1.25, "HISS": 1.4, "LC-ωPBE": 1.54, "r²SCAN": 0.97, "r²SCAN+rVV10": 0.81, "RPBE": 1.32}, "end": {"HSE06": 0.33, "HISS": 0.35, "LC-ωPBE": 0.37, "r²SCAN": 0.02, "r²SCAN+rVV10": -0.12, "RPBE": 0.49}}, "eV over the neutral passivated site alone and a free H atom": {"start": {"HSE06": -1.18, "HISS": -1.15, "LC-ωPBE": -0.99, "r²SCAN": -1.23, "r²SCAN+rVV10": -1.29, "RPBE": -1.13}, "top": {"HSE06": 0.15, "HISS": 0.38, "LC-ωPBE": 0.63, "r²SCAN": -0.02, "r²SCAN+rVV10": -0.09, "RPBE": 0.02}, "end": {"HSE06": -0.77, "HISS": -0.67, "LC-ωPBE": -0.54, "r²SCAN": -0.96, "r²SCAN+rVV10": -1.02, "RPBE": -0.81}}, "reaction_energy_between_the_separated_parts_eV": {"HSE06": 1.1, "HISS": 1.02, "LC-ωPBE": 0.91, "r²SCAN": 0.98, "r²SCAN+rVV10": 0.9, "RPBE": 1.3}, "agreement_of_the_functionals": {"spread_of_the_barrier": "0.47 eV, or 35% of HSE06's barrier", "all_give_the_reaction_energy_one_sign": true}, "paths": {"HSE06": {"distance_along_it_angstrom": [0.0, 1.38, 2.51, 3.74, 5.17, 6.22, 7.2], "uncorrected_energy_eV": [0.0, 0.1, 0.22, 0.27, 0.69, 1.33, 0.41], "lengths_angstrom": {"Si90–H214": [5.21, 4.7, 4.19, 3.77, 2.75, 2.04, 1.53], "Ge102–F213": [4.26, 3.2, 2.71, 2.64, 2.65, 1.99, 1.76], "F213–H214": [0.93, 0.93, 0.94, 0.94, 0.93, 1.11, 2.25]}}, "r²SCAN": {"distance_along_it_angstrom": [0.0, 1.21, 2.79, 3.9, 5.26, 6.39, 7.38], "uncorrected_energy_eV": [0.0, 0.08, 0.24, 0.25, 0.63, 1.21, 0.27], "lengths_angstrom": {"Si90–H214": [5.2, 4.84, 4.14, 3.77, 2.83, 2.03, 1.53], "Ge102–F213": [4.33, 3.39, 2.71, 2.65, 2.66, 2.02, 1.77], "F213–H214": [0.94, 0.93, 0.94, 0.95, 0.93, 1.11, 2.26]}}}, "hydrogen's_vibrations_in_r²SCAN": {"moving_atoms_with_all_others_held": ["H214"], "harmonic_modes_per_cm": {"start": [492, 724, 3586], "top": ["578i", 661, 759], "end": [572, 615, 1884]}, "zero_point_energy_to_add_eV": {"barrier": {"H": -0.21, "D": -0.148}, "reverse_barrier": {"H": -0.102, "D": -0.072}, "reaction_energy": {"H": -0.107, "D": -0.076}}}, "rates": {"about": "Estimates as (kT/h) exp(−barrier/kT), with any zero-point term above, and with no entropy or tunnelling. They are for atoms that already lie as at that end, so the supply of a reactant isn't in them. A barrier under 0.15 eV has none, nor has a path with no top between its ends, or an end that is held or that lies over a dip. The isotope ratio is from the harmonic partition functions of the modes above. An error of 0.1 eV is a factor of 18 at 125 °C, and of 6 at 400 °C.", "forward at 125 °C": {"log10_per_second": {"HSE06": -1.3, "HISS": -3.8, "LC-ωPBE": -4.9, "r²SCAN": 0.3, "r²SCAN+rVV10": 0.4, "RPBE": 1.0}, "spread_in_decades": 5.9, "rate_over_that_with_D_for_every_moving_H": 6.3}, "forward at 400 °C": {"log10_per_second": {"HSE06": 4.8, "HISS": 3.3, "LC-ωPBE": 2.6, "r²SCAN": 5.7, "r²SCAN+rVV10": 5.7, "RPBE": 6.1}, "spread_in_decades": 3.5, "rate_over_that_with_D_for_every_moving_H": 3.0}, "reverse at 125 °C": {"log10_per_second": {"HSE06": 2.6, "HISS": 0.9, "LC-ωPBE": -0.6, "r²SCAN": 2.2, "r²SCAN+rVV10": 2.4, "RPBE": 3.7}, "spread_in_decades": 4.3, "rate_over_that_with_D_for_every_moving_H": 2.5}, "reverse at 400 °C": {"log10_per_second": {"HSE06": 7.0, "HISS": 6.0, "LC-ωPBE": 5.2, "r²SCAN": 6.8, "r²SCAN+rVV10": 6.9, "RPBE": 7.7}, "spread_in_decades": 2.5, "rate_over_that_with_D_for_every_moving_H": 1.8}}, "electrons_in_HSE06": {"gap of Si₀.₅Ge₀.₅, eV": 0.93, "start": {"iao_charges": {"F213": -0.5, "H214": 0.47, "Ge102": -0.12}, "hirshfeld_spins": {"Ge102": 0.6}, "localised orbitals over the valence edge of Si₀.₅Ge₀.₅": [{"eV": -0.78, "spin": "up", "filling": 1.0, "largest_shares": {"Ge102": 0.31}}, {"eV": 0.8, "spin": "down", "filling": 0.0, "largest_shares": {"Ge102": 0.42, "Si94": 0.07}}]}, "top": {"iao_charges": {"F213": -0.42, "H214": 0.27, "Ge102": 0.24}, "hirshfeld_spins": {"Si90": 0.1, "H214": 0.1, "Si97": 0.09, "Ge102": 0.08}, "localised orbitals over the valence edge of Si₀.₅Ge₀.₅": [{"eV": 0.67, "spin": "up", "filling": 1.0, "largest_shares": {"H214": 0.14, "Si97": 0.09, "Ge82": 0.08, "Si90": 0.07}}]}, "end": {"iao_charges": {"F213": -0.54, "H214": -0.07, "Ge102": 0.43}, "hirshfeld_spins": {"Ge82": 0.25, "H214": 0.1, "Si97": 0.1, "Si90": 0.09}, "localised orbitals over the valence edge of Si₀.₅Ge₀.₅": [{"eV": 0.57, "spin": "down", "filling": 0.0, "largest_shares": {"Ge82": 0.21, "H214": 0.11, "Si97": 0.09, "Si90": 0.07}}]}}, "ends_in_HSE06": {"start": [{"atom": "F213", "bonds_angstrom": {"H214": 0.934}}, {"atom": "H214", "bonds_angstrom": {"F213": 0.934}}, {"atom": "Ge102", "bonds_angstrom": {"Si94": 2.409, "Si105": 2.413, "Ge91": 2.468}, "bond_angles_degrees": [106.8, 107.8, 117.0]}], "end": [{"atom": "F213", "bonds_angstrom": {"Ge102": 1.763}}, {"atom": "H214", "bonds_angstrom": {"Si90": 1.532}}, {"atom": "Ge102", "bonds_angstrom": {"F213": 1.763, "Si105": 2.405, "Si94": 2.416, "Ge91": 2.502}, "bond_angles_degrees": [100.4, 107.4, 107.8, 110.2, 111.1, 119.7]}]}, "near_atoms_in_HSE06_angstrom": {"start": {"H214": [-0.32, -0.1, 3.45], "F213": [-1.01, -0.09, 4.07], "Si90": [1.88, -0.18, -1.27], "Si97": [1.06, -2.19, -0.18], "Ge102": [-2.24, 1.13, 0.17], "O155": [1.18, -0.04, 2.53], "Si81": [0.51, 1.28, -2.58], "O195": [0.87, -2.28, 1.48], "Ge91": [-0.89, 2.7, -1.17], "O158": [-0.04, 2.17, 2.32], "Si133": [1.43, 1.55, 2.44], "Ge89": [-0.87, -2.93, -1.37], "O189": [2.37, 1.96, 1.21], "Si98": [3.31, 1.19, 0.06], "Si117": [1.91, -1.48, 2.42], "Si94": [-3.73, -0.03, -1.33], "O212": [-3.69, -2.14, 0.93], "Si105": [-3.26, 2.42, 1.94], "O178": [-2.24, -2.42, 3.17], "O188": [2.04, 1.95, 3.87], "O209": [-2.21, 3.54, 2.47], "O165": [2.17, -2.01, 3.91], "O143": [-4.42, 3.18, 1.12], "O198": [-0.07, -2.72, 4.93], "Si127": [-1.67, -2.73, 4.66], "O205": [-2.4, -1.85, 5.78], "O174": [-1.05, 2.35, 6.15], "O204": [-2.26, 0.36, 7.12]}, "top, those over 0.1 Å from the start": {"H214": [0.0, 0.0, 0.0], "F213": [-0.95, -0.03, 0.57], "Si90": [1.71, -0.16, -1.1], "Si97": [1.09, -2.3, -0.12], "Ge102": [-2.35, 1.27, 0.04], "O155": [1.33, -0.06, 2.51], "O195": [0.9, -2.35, 1.54], "O158": [-0.06, 2.12, 2.41], "O189": [2.36, 2.04, 1.3], "Si98": [3.23, 1.2, 0.13], "O205": [-2.29, -1.78, 5.74]}, "end, those over 0.1 Å from the start": {"H214": [0.66, 0.4, -0.05], "F213": [-1.35, -0.2, 0.78], "Si90": [1.71, -0.06, -1.06], "O155": [1.34, -0.05, 2.54], "O189": [2.42, 2.05, 1.32], "Si98": [3.3, 1.24, 0.14], "O188": [1.97, 1.98, 3.95], "O205": [-2.29, -1.78, 5.74]}}, "run_times": ["r²SCAN relaxation in our DFT code (212 atoms): 49 s on 16 vCPUs (AMD EPYC).", "r²SCAN single point with a search for lower states in our DFT code, 6 runs (211 to 213 atoms): 142 to 337 s each on 16 vCPUs (AMD EPYC, Intel Xeon).", "sketches of the reaction's routes from a model of springs: 4 s on 2 vCPUs (AMD EPYC).", "searches for saddles and their ends with a learned potential, and not DFT (213 atoms): 79 s on one shared H100.", "r²SCAN single point in our DFT code, 3 runs (213 atoms): 115 to 171 s each on 16 vCPUs (AMD EPYC 9755, Intel Xeon).", "r²SCAN relaxation of a reaction's end in our DFT code, 8 runs (211 to 213 atoms): 54 to 298 s each on 16 vCPUs (AMD EPYC, AMD EPYC 9R45, Intel Xeon, Intel Xeon 6975P-C).", "r²SCAN elastic band in our DFT code (213 atoms): 3,102 s on 32 vCPUs (AMD EPYC 9755).", "HSE06 relaxation in our DFT code (212 atoms): 384 s on 16 vCPUs (AMD EPYC).", "HSE06 single point with a search for lower states in our DFT code, 5 runs (212 to 213 atoms): 34 to 39 s each on one H100.", "HSE06 relaxation of a reaction's end in our DFT code, 2 runs (213 atoms): 985 to 1,035 s each on 16 vCPUs (Intel Xeon).", "HSE06 elastic band in our DFT code (213 atoms): 264 s on one H100.", "HSE06 relaxation of a reaction's end in our DFT code (211 atoms): 19 s on one H200.", "HSE06 single point with a search for lower states in our DFT code (211 atoms): 31 s on one H200.", "HSE06 relaxation of a reaction's end in our DFT code (212 atoms): 15 s on one H100.", "HISS single point with a search for lower states in our DFT code, 4 runs (212 to 213 atoms): 49 to 50 s each on one H100.", "HISS single point with a search for lower states in our DFT code, 2 runs (211 to 212 atoms): 56 to 61 s each on one H200.", "RPBE single point with a search for lower states in our DFT code, 6 runs (211 to 213 atoms): 116 to 490 s each on 16 vCPUs (Intel Xeon).", "r²SCAN+rVV10 single point with a search for lower states in our DFT code, 6 runs (211 to 213 atoms): 106 to 514 s each on 16 vCPUs (AMD EPYC, Intel Xeon, Intel Xeon 6975P-C).", "LC-ωPBE single point with a search for lower states in our DFT code, 4 runs (212 to 213 atoms): 67 to 97 s each on one H100.", "LC-ωPBE single point with a search for lower states in our DFT code, 2 runs (211 to 212 atoms): 64 to 68 s each on one H200.", "r²SCAN displacements of hydrogen in our DFT code, 3 runs (213 atoms): 445 to 912 s each on 16 vCPUs (Intel Xeon)."]}